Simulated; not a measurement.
{"fragment": "CH3CHCH2", "formula": "C3H6", "face": "Ni(111)", "about": "Part of a network of reactions for the thermal atomic layer deposition of Ni on itself. The slab was cut from the crystal at rev-vdW-DF2's lattice (a = 3.497 Å), and is 6.1 Å thick, with its lowest 50% of atoms held. It's a magnet in rev-vdW-DF2, with up to 0.7 μB on an atom, and the learned potentials that proposed its structures take no spin. In rev-vdW-DF2's tests of this slab with Cl, CO and an adatom, a finer k-mesh than the energies' moved an energy of adsorption by up to 0.01 eV (0.8%), a wider cell (where the site was the same) by 0.007 eV (0.4%), and more held layers by 0.01 eV (0.6%), where the percentages are of those energies' mean size. r²SCAN+rVV10 makes the clean slab a stronger magnet than rev-vdW-DF2 does (0.81 μB an atom against 0.65), and can stand apart on it: counted from CH₄ and H₂, it puts a C atom 0.48 eV higher, against at most 0.13 on the pure metals without spin.", "method": "Plane-wave PAW DFT. rev-vdW-DF2 made the structures and vibrations, from starts that learned potentials proposed, and r²SCAN+rVV10, optB88-vdW and RPBE are single points on those structures. optB88-vdW is close kin to rev-vdW-DF2, so their agreement shows little, and RPBE has no dispersion, so it binds large fragments too weakly. A star marks what is adsorbed. Each fragment is alone in its cell on a clean face, where a film that grows is crowded and rough. Energies are electronic, with no zero-point energy unless they say so. The slab is Ni64, with its lowest 32 atoms held, in a cell of 0.85 nm² by 22.5 Å, with a dipole correction. Its k-mesh is 2×2 shifted for structures and 3×3 shifted for energies, which are extrapolated from a Gaussian smearing of 0.2 eV. Each energy had a search for lower electronic states. rev-vdW-DF2's also tested for a magnet, and the other methods have spin only where it found one. Free molecules and solids were relaxed in rev-vdW-DF2 too, in cells and meshes of their own, and each method has one cutoff for them and the slab. Atoms count as bonded within 1.22 times the sum of their covalent radii plus 0.1 Å, and hollows of different stacking aren't told apart. Wavenumbers are with the slab held still, so by the reduced mass the stretch of a bond to one of its atoms is too low, by up to about half where that atom is much the lighter.", "search": "The learned potential PET-MAD relaxed 112 starts, which were made by docking it at random sites. It then tried 64 changes to the lowest. Another learned potential relaxed 144 more starts. DFT relaxed 5 of the proposed structures.", "known_errors": ["Against 9 binding energies of H, O and small molecules on Ru, Rh and Ir, derived from measurements, the mean absolute error was 0.33 eV (29% of the mean size) in rev-vdW-DF2, 0.49 (43%) in r²SCAN+rVV10, 0.33 (29%) in optB88-vdW and 0.29 (25%) in RPBE. In rev-vdW-DF2, all of them were too strong. RPBE's error is mostly that of NH₃ and two alkanes, which it binds too weakly or not at all. In rev-vdW-DF2, 7 differences between them of over 0.2 eV (0.61 on average) were 25% off, and 100% had the right sign. So rev-vdW-DF2 missed our pass mark (0.2 eV and 25%, with differences under 50% off and 85% right in sign). Trends between faces are barely tested. No measured case had a halogen, a precursor or a large ligand, or was on Mo or a compound.", "A random 75 early fragments were searched again, about three times as hard and from another seed. In rev-vdW-DF2 that found a state over 0.1 eV lower (3% of a mean formation energy) in 6 of them, by at most 0.8 eV. The larger ones among them had had about 50 to 65 starts on PET-MAD, where later ones have 112."], "adsorption_energy_eV": {"reaction": "CH3CHCH2(g) → CH3CHCH2*", "rev-vdW-DF2": -1.11, "r²SCAN+rVV10": -1.31, "optB88-vdW": -1.04, "RPBE": -0.05, "range": "1.26 eV, 144% of their mean size (0.27 eV without RPBE)", "signs": "agree"}, "formation_energy_eV": {"reaction": "3 CH4(g) → CH3CHCH2* + 3 H2(g)", "rev-vdW-DF2": 1.72, "r²SCAN+rVV10": 1.86, "optB88-vdW": 1.76, "RPBE": 2.99, "range": "1.27 eV, 61% of their mean size (0.14 eV without RPBE)", "signs": "agree"}, "desorption": {"about": "Whole, by detailed balance with an ideal gas, assuming that every collision sticks with no barrier, on 15 sites a nm². It may react sooner. The adsorbate's atoms vibrate harmonically on a rigid slab, with imaginary modes and those under 50 cm⁻¹ raised to that, which understates the entropy of what is loosely bound.", "°C": [200, 300, 400], "rev-vdW-DF2_zero_point_change_on_adsorbing_eV": -0.02, "free_energy_of_adsorption_at_10_Pa_eV": {"rev-vdW-DF2": [0.16, 0.42, 0.68], "r²SCAN+rVV10": [-0.05, 0.22, 0.48], "optB88-vdW": [0.22, 0.49, 0.75]}, "log10_rate_constant_per_s": {"rev-vdW-DF2": [5.8, 7.8, 9.1], "r²SCAN+rVV10": [3.6, 6.0, 7.6], "optB88-vdW": [6.5, 8.4, 9.6], "range": [2.9, 2.4, 2.0]}, "unbound_at_this_structure_or_too_weakly_bound_for_a_rate_in": ["RPBE"]}, "in_rev-vdW-DF2": {"bonded": "C to 3 Ni; C to 1 Ni", "bonds_to_the_slab_Å": {"C1–Ni(s)": [2.12, 2.17, 2.21], "C4–Ni(s)": [1.99]}, "own_bonds_Å": {"C1–H2": 1.12, "C1–H3": 1.13, "C1–C4": 1.45, "C4–H5": 1.1, "C4–C6": 1.51, "C6–H7": 1.1, "C6–H8": 1.1, "C6–H9": 1.11}, "bader_charge_e": -0.2, "bader_charges_e": {"C1": -0.28, "H2": 0.03, "H3": 0.03, "C4": -0.08, "H5": 0.03, "C6": 0.03, "H7": 0.02, "H8": 0.0, "H9": 0.01}, "work_function_eV": {"clean": 5.33, "with_it": 4.51}, "d_band_centre_of_the_bonded_atoms_when_clean_eV": -1.46, "moment_of_the_cell_μB": {"clean": 41.45, "with_it": 40.61}, "largest_move_of_a_slab_atom_Å": 0.16, "wavenumbers_cm-1": "72 105 170 199 231 291 395 426 670 821 864 955 989 1017 1135 1153 1270 1349 1356 1409 1427 2649 2764 2893 2948 2989 3001", "poses_and_their_eV_above_it_on_the_structures_mesh": [["C to 3 Ni; C to 1 Ni", 0.0], ["C to 3 Ni; C to 1 Ni", 0.04]], "structure_Å": "C1 0.00 0.00 1.70; H2 0.90 0.58 2.00; H3 -0.93 0.59 1.92; C4 -0.03 -1.37 2.14; H5 -1.01 -1.75 2.44; C6 1.12 -1.97 2.90; H7 1.14 -3.07 2.83; H8 2.10 -1.58 2.55; H9 1.03 -1.71 3.98; Ni(s) 0.04 -1.45 0.15; Ni(s) -1.21 0.73 0.05; Ni(s) 1.29 0.73 0.05"}, "run_times": ["a search for a fragment's poses with the learned potential PET-MAD (73 atoms): 313 s on 16 vCPUs (AMD EPYC).", "relaxations with a learned potential, and not DFT (73 atoms): 11 s on one shared H100.", "rev-vdW-DF2 relaxation of a slab, 6 runs (64 to 73 atoms): 78 to 627 s each on 16 vCPUs (AMD EPYC, Intel Xeon).", "rev-vdW-DF2 single point on a slab, with a search for lower electronic states, 3 runs (64 to 73 atoms): 145 to 201 s each on 16 vCPUs (AMD EPYC, Intel Xeon).", "r²SCAN+rVV10 single point on a slab, with a search for lower electronic states, 2 runs (64 to 73 atoms): 484 to 550 s each on 16 vCPUs (AMD EPYC, Intel Xeon).", "optB88-vdW single point on a slab, with a search for lower electronic states, 2 runs (64 to 73 atoms): 158 to 172 s each on 16 vCPUs (AMD EPYC).", "RPBE single point on a slab, with a search for lower electronic states, 2 runs (64 to 73 atoms): 108 to 316 s each on 16 vCPUs (AMD EPYC, Intel Xeon).", "rev-vdW-DF2 force constants of an adsorbate by finite differences in the DFT code, 2 runs (73 atoms): 433 to 853 s each on 16 vCPUs (AMD EPYC, Intel Xeon)."]}